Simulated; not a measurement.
{"material": "amorphous Bi₆₅Ta₂₂W₁₃ oxide", "family": "optical oxide films and glasses", "design": {"base": "Bi", "second": "Ta", "second_percent": 22, "third": "W", "third_percent": 13, "fourth": null, "fourth_percent": 0}, "nominal_atomic_percent": {"Bi": 22.3, "O": 65.69, "Ta": 7.55, "W": 4.46}, "method": "One cell of this glass, which learned potentials quenched from the melt and DFT then relaxed. One cell's values scatter about the glass's. Springs kept the hot anions from pairing. So fast a quench leaves more disorder than a real glass has, and the composition may really crystallise or unmix. VASP then calculated the cells in r²SCAN+rVV10 at one k-point, without spin. A cell counts as relaxed if no force is over 0.15 eV/Å. A learned potential proposes how the ions follow a strain or a field, and directions in which it slides are pinned. That can leave one cell's modulus a fifth too high. The moduli are Voigt's averages, an upper bound. Neighbours are counted within 1.32 times the cation's usual distance to its three nearest anions, and their means are over the cations. The mean bond length averages each kind of bond's median. The formation energy is from the elements' crystals and molecules, whose runs had their own cutoff and k-meshes, with no correction. The electrons' responses are plain r²SCAN's. ε∞ and the Born charges are from our DFT code, by perturbation theory on a 3×3×3 mesh, and the ions' part of κ from its r²SCAN+rVV10 forces at one k-point. For the charges and the ions' part, our DFT code first relaxed each cell's atoms and volume again, in r²SCAN+rVV10. ε∞, the other values and any relaxed structure shown are of the cells as VASP had relaxed them. The spectrum is VASP's, of independent electrons on a 2×2×2 mesh, with the empty bands raised by HSE06's shift. Tauc's line is fitted where α is 30,000 to 200,000 per cm, and no gap is given where it ends well below the cells' lowest transitions. The index is at 633 nm, from our DFT code's ε∞, with that spectrum's dispersion.", "check_against_measurements": {"summary": "Against measurements on dense films and bulk glasses of oxides and oxynitrides, this method's mean error, and its root-mean-square error in a change, were: density 1% low and 5% (45 cases); Young's modulus 18% low and 21% (29 cases); index 1% high and 3% (34 cases); dielectric constant κ 3% low and 37% (76 cases); Tauc gap 13% low and 23% (31 cases, and 1 with no value). Over amorphous materials of all sorts, they were 1% high and 2% for 50 bond lengths, and 1% high and 13% for 53 coordination numbers. No formation energy or thermal conductivity was compared. Those cases had ε∞, the Born charges and the forces from VASP, so the index and κ with our DFT code's haven't been compared with measurements.", "properties": {"density": {"bar": "met", "least_change_taken_as_resolved": "12%"}, "Young's modulus": {"bar": "missed, with an error in a change of 21% (23% among films), against a bar of 11% and 64% for predicting no change", "least_change_taken_as_resolved": "26%"}, "refractive index": {"bar": "missed, with an error in a change of 4.1% among films, against a bar of 3.5% and 19% for predicting no change", "least_change_taken_as_resolved": "7%"}, "dielectric constant κ": {"bar": "missed, with an error in a change of 37% (45% among films), against a bar of 15% and 90% for predicting no change", "least_change_taken_as_resolved": "57%"}, "Tauc gap": {"bar": "missed, with an error in a change of 23%, against a bar of 9% and 39% for predicting no change", "least_change_taken_as_resolved": "26%"}, "mean bond length": {"bar": "missed, with an error in a change of 2.7% among films, against a bar of 2% and 22% for predicting no change", "least_change_taken_as_resolved": "4%"}, "mean coordination number": {"bar": "missed, with an error in a change of 13% (15% among films), against a bar of 10% and 69% for predicting no change", "least_change_taken_as_resolved": "17%"}}}, "atoms_in_the_cell": {"Bi": 23, "O": 67, "Ta": 7, "W": 5}, "density_g_per_cm3": 8.21, "mean_coordination": 5.714, "mean_bond_length_angstrom": 2.193, "formation_energy_ev_per_atom": -1.944, "static_dielectric_constant": 28.877, "refractive_index": 2.286, "tauc_gap_ev": 3.553, "electronic_dielectric_constant": 4.907, "hse06_gap_between_levels_at_gamma_ev": 3.635, "failures": ["It gave no elastic constants. They came out unstable, which this method's noise can cause."], "structure_from_the_learned_potential": {"cubic_cell_side_angstrom": 12.144, "positions_angstrom": {"Bi": [[11.443, 0.638, 0.329], [7.987, 3.652, 0.685], [9.02, 10.029, 11.815], [4.205, 5.495, 1.173], [11.953, 0.398, 4.854], [5.68, 5.371, 9.823], [1.122, 6.889, 3.607], [9.685, 3.235, 9.18], [11.749, 4.421, 1.191], [9.69, 7.191, 2.577], [11.798, 10.017, 2.407], [11.832, 8.963, 9.211], [11.105, 4.104, 4.856], [9.54, 6.466, 11.218], [2.686, 6.385, 6.7], [6.062, 1.857, 10.471], [3.387, 10.592, 0.441], [8.008, 10.103, 3.642], [8.135, 0.682, 5.913], [7.53, 7.16, 7.734], [4.139, 8.85, 3.346], [4.355, 3.382, 3.836], [1.033, 7.331, 0.068]], "O": [[10.64, 8.9, 7.521], [10.897, 1.397, 9.203], [11.557, 6.618, 8.979], [3.47, 8.748, 10.55], [5.954, 6.517, 0.354], [1.5, 5.028, 7.98], [8.408, 10.611, 9.82], [0.524, 10.036, 5.622], [3.136, 2.951, 1.753], [4.867, 9.094, 1.222], [0.244, 1.124, 6.919], [5.799, 3.897, 5.405], [6.413, 3.816, 11.222], [11.621, 7.91, 1.653], [7.933, 2.537, 6.838], [3.045, 1.273, 4.562], [3.725, 6.818, 2.758], [11.789, 2.5, 3.686], [9.725, 0.067, 11.427], [9.123, 12.034, 7.533], [3.684, 9.745, 7.81], [10.019, 1.384, 5.093], [5.489, 4.386, 2.353], [8.265, 5.268, 6.815], [9.83, 2.393, 1.234], [10.892, 0.294, 2.488], [11.201, 11.16, 9.296], [7.04, 8.399, 2.784], [11.747, 5.929, 11.528], [7.311, 11.063, 1.675], [2.005, 0.435, 0.642], [6.014, 3.542, 8.645], [1.405, 5.787, 1.412], [11.436, 7.883, 4.543], [9.834, 5.482, 1.136], [1.944, 5.977, 10.535], [7.646, 6.104, 9.589], [5.35, 0.613, 6.175], [9.308, 3.906, 11.127], [11.759, 10.652, 0.439], [8.887, 8.676, 5.245], [3.908, 2.274, 11.179], [4.716, 0.013, 1.048], [6.93, 9.189, 11.548], [1.467, 5.569, 5.23], [9.686, 9.508, 2.482], [5.442, 11.286, 3.596], [5.363, 1.556, 3.458], [2.503, 9.757, 2.261], [11.821, 3.87, 9.766], [5.879, 8.311, 8.967], [11.646, 5.392, 3.266], [6.864, 1.634, 0.554], [5.04, 11.013, 10.054], [10.362, 10.915, 4.943], [9.396, 3.675, 3.667], [8.017, 1.118, 3.11], [8.246, 1.59, 9.665], [1.545, 8.049, 7.467], [10.298, 8.545, 10.667], [8.564, 7.665, 0.731], [1.254, 10.925, 7.951], [5.843, 5.879, 7.54], [1.221, 2.98, 11.914], [2.746, 8.25, 5.23], [3.336, 10.856, 5.394], [1.463, 0.963, 9.622]], "Ta": [[6.556, 8.215, 0.886], [9.729, 1.879, 3.065], [6.808, 4.077, 6.914], [2.124, 9.627, 6.481], [6.289, 0.449, 1.984], [10.637, 9.174, 5.659], [9.338, 12.142, 9.412]], "W": [[0.33, 0.279, 8.528], [4.383, 0.13, 4.809], [2.637, 2.09, 0.283], [4.57, 9.472, 9.367], [0.588, 5.372, 9.486]]}}, "structure_relaxed_by_dft": {"cubic_cell_side_angstrom": 11.771, "positions_angstrom": {"Bi": [[11.3, 0.781, 11.762], [7.436, 3.623, 0.742], [9.209, 9.772, 11.402], [4.13, 5.387, 1.035], [0.116, 0.92, 4.63], [5.509, 5.616, 9.276], [0.954, 6.667, 3.613], [9.398, 3.074, 8.793], [11.205, 4.266, 1.318], [9.165, 7.114, 2.572], [11.396, 9.883, 2.563], [11.587, 8.204, 8.638], [10.3, 4.172, 4.859], [9.096, 6.177, 10.799], [2.737, 5.679, 6.481], [5.789, 2.03, 9.774], [2.834, 10.132, 0.621], [7.547, 9.968, 3.702], [7.597, 1.372, 5.649], [7.685, 7.54, 7.174], [3.995, 8.37, 3.456], [4.437, 3.434, 3.726], [0.697, 7.203, 0.1]], "O": [[9.882, 7.913, 7.382], [10.489, 1.062, 8.159], [11.424, 5.9, 8.534], [3.618, 9.447, 10.285], [5.787, 6.614, 0.277], [1.887, 4.289, 8.053], [8.39, 9.851, 9.257], [0.501, 8.663, 6.447], [3.56, 2.886, 1.634], [4.4, 8.731, 1.242], [1.055, 1.053, 6.938], [6.04, 3.606, 5.181], [5.88, 3.906, 10.935], [11.059, 7.776, 1.639], [8.136, 3.109, 6.842], [2.75, 1.252, 4.264], [3.562, 6.322, 2.904], [11.324, 2.831, 3.487], [9.795, 11.722, 10.457], [8.19, 11.501, 6.876], [4.171, 9.354, 7.661], [9.744, 1.495, 5.0], [5.609, 4.431, 2.25], [8.002, 5.771, 5.876], [9.437, 2.183, 1.087], [10.84, 0.415, 2.651], [10.741, 10.44, 8.015], [6.636, 8.19, 2.81], [11.226, 5.6, 11.148], [6.714, 10.477, 1.525], [1.688, 0.444, 0.966], [5.786, 3.615, 8.218], [1.155, 5.648, 1.543], [10.886, 7.972, 4.272], [9.199, 5.43, 1.076], [1.942, 5.597, 10.504], [7.547, 5.656, 8.513], [5.044, 0.627, 6.023], [8.712, 3.91, 10.67], [11.326, 10.414, 0.439], [8.574, 8.811, 5.329], [3.568, 1.872, 10.625], [4.206, 0.107, 0.963], [6.188, 9.364, 11.013], [0.972, 5.281, 5.273], [9.237, 9.536, 2.505], [4.935, 10.838, 3.477], [5.25, 1.492, 3.378], [2.145, 9.157, 2.532], [11.626, 3.288, 9.762], [5.998, 7.941, 8.896], [10.813, 5.489, 3.244], [6.51, 1.538, 0.524], [5.724, 11.158, 9.035], [10.87, 10.691, 5.045], [8.742, 3.463, 3.488], [7.779, 0.71, 2.979], [8.002, 1.422, 9.139], [2.311, 7.327, 7.857], [10.463, 8.154, 10.59], [8.176, 7.803, 0.574], [1.571, 10.356, 7.983], [5.367, 5.877, 6.97], [1.326, 2.938, 0.139], [2.828, 7.746, 5.345], [2.993, 10.466, 5.426], [0.857, 0.466, 9.876]], "Ta": [[6.282, 8.364, 0.847], [9.383, 1.733, 2.902], [6.734, 4.539, 6.624], [2.514, 8.975, 6.837], [5.882, 0.383, 1.842], [10.467, 9.016, 5.747], [8.96, 11.501, 8.606]], "W": [[0.384, 0.032, 8.211], [4.002, 0.064, 4.731], [2.712, 1.882, 0.416], [5.149, 9.527, 9.361], [0.783, 4.773, 9.387]]}}, "run_times": ["melt and quench on the learned potential PET-MAD-S 1.6, 6 runs (99 to 102 atoms): 8,668 to 11,839 s each on 4 vCPUs (AMD EPYC, Intel Xeon).", "r²SCAN response to a field in our DFT code, 8 runs (99 to 102 atoms): 39 to 61 s each on one H100.", "r²SCAN+rVV10 relaxation in our DFT code, 4 runs (99 to 102 atoms): 101 to 259 s each on 8 vCPUs (AMD EPYC, Intel Xeon).", "r²SCAN+rVV10 force constants in our DFT code, along moves proposed by the learned potential PET-MAD-S 1.6, 4 runs (99 to 102 atoms): 224 to 582 s each on 8 vCPUs (AMD EPYC, Intel Xeon)."]}